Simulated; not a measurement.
{"material": "amorphous Al oxynitride with 47% N", "nominal_atomic_percent": {"Al": 45.16, "N": 25.78, "O": 29.07}, "how_its_cells_were_made": "The learned potential PET-MAD-S 1.6 cooled 6 melts of about 103 atoms (starting temperature 3400 to 4100 K) at 76 to 90 K/ps, with its pressure corrected to DFT's, to 45% of their starting temperature, and then to 300 K in a few ps. VASP, in r²SCAN+rVV10 without spin, then relaxed each glass's atoms and volume at 0 K. Springs kept the hot anions from pairing. So fast a quench leaves more disorder than a real glass has, and the composition may really crystallise or unmix.", "cell": "Number 6 of 6. One cell's values scatter about the glass's.", "atoms_in_the_cell": {"Al": 46, "N": 26, "O": 30}, "structure": {"method": "A learned potential's quench, last relaxed in r²SCAN+rVV10 by our DFT code.", "cubic_cell_side_angstrom": 10.325, "positions_angstrom": {"Al": [[7.18, 7.74, 9.7], [5.02, 9.26, 0.13], [10.14, 6.9, 10.23], [10.25, 1.88, 5.16], [6.3, 8.73, 3.83], [1.12, 8.69, 5.82], [7.41, 2.04, 4.78], [7.08, 4.62, 1.04], [4.91, 5.25, 6.05], [2.45, 3.82, 3.9], [5.11, 5.45, 8.84], [6.43, 1.5, 0.56], [3.24, 3.34, 6.91], [1.58, 5.93, 1.96], [4.79, 6.38, 1.46], [5.27, 3.55, 2.6], [2.5, 1.14, 5.35], [4.06, 1.18, 9.85], [9.81, 10.28, 7.8], [9.42, 9.95, 0.42], [3.32, 7.53, 3.85], [8.29, 0.16, 2.93], [1.04, 9.62, 3.22], [0.83, 5.48, 7.47], [9.14, 2.27, 1.92], [8.37, 4.64, 5.64], [3.74, 10.04, 7.53], [10.21, 3.93, 0.15], [8.08, 5.34, 8.5], [3.1, 3.93, 0.51], [2.12, 1.87, 1.51], [6.55, 0.21, 8.14], [1.37, 2.12, 8.42], [8.99, 7.92, 2.0], [0.42, 6.47, 4.36], [8.95, 2.49, 7.65], [6.01, 2.83, 7.76], [1.86, 9.05, 9.16], [5.53, 0.47, 5.4], [4.1, 0.06, 2.77], [7.05, 6.21, 3.94], [9.63, 5.04, 2.74], [3.34, 7.2, 6.96], [9.39, 7.31, 7.2], [2.48, 6.15, 9.72], [6.25, 7.83, 6.85]], "N": [[7.7, 7.22, 7.91], [3.36, 3.25, 2.31], [6.98, 0.1, 4.24], [2.63, 2.29, 10.03], [0.4, 10.18, 9.37], [8.11, 0.92, 1.15], [9.78, 9.55, 2.36], [2.41, 8.8, 7.14], [5.48, 9.65, 6.85], [3.59, 9.76, 9.36], [5.73, 1.58, 9.07], [1.49, 4.91, 0.38], [4.75, 4.09, 7.62], [8.89, 5.77, 4.25], [8.76, 3.99, 1.54], [10.19, 6.59, 1.84], [6.02, 5.38, 2.47], [4.07, 5.43, 10.32], [4.57, 8.73, 3.32], [2.98, 1.46, 7.11], [4.94, 0.52, 1.17], [1.11, 4.98, 3.49], [8.79, 2.87, 5.77], [1.5, 8.04, 4.07], [8.76, 8.19, 0.19], [5.0, 6.72, 7.52]], "O": [[7.58, 3.62, 8.11], [7.47, 7.8, 2.86], [4.01, 0.82, 4.47], [9.81, 8.97, 6.61], [2.47, 6.03, 7.97], [0.17, 1.42, 7.0], [6.75, 5.54, 9.78], [6.52, 7.55, 5.12], [1.57, 3.78, 7.44], [5.59, 7.66, 0.54], [1.54, 2.48, 4.67], [10.08, 2.82, 9.05], [3.22, 6.53, 2.35], [9.16, 1.63, 3.62], [2.3, 0.3, 2.38], [0.62, 6.75, 6.09], [0.22, 6.99, 8.48], [8.23, 0.76, 7.93], [9.28, 5.28, 7.07], [6.6, 5.03, 5.42], [6.39, 2.75, 3.61], [9.32, 5.32, 9.74], [6.04, 3.19, 0.97], [3.7, 6.59, 5.31], [0.47, 2.4, 1.4], [3.63, 4.02, 5.26], [1.04, 0.1, 4.92], [1.76, 7.66, 10.29], [6.5, 9.36, 9.42], [6.23, 1.89, 6.22]]}}, "density": {"method": "The volume that VASP's r²SCAN+rVV10 gave after the learned potential's quench.", "known_error": "It was 4% from the measured density (root mean square) in 45 oxide glasses and dense films.", "g_per_cm3": 3.15}, "thermal_conductivity": {"method": "Calculated by the harmonic theory of Allen and Feldman, in r²SCAN+rVV10 without spin, by our plane-wave PAW DFT code. That relaxed the cell's atoms again at its volume, to 0.003 eV/Å, and found its force constants by perturbation theory, at 500 eV and Γ. They were interpolated to 4×4×4 wavevectors, with the long-ranged forces of the Born charges. A mode's diffusivity sums its couplings to the others by the heat flux, and we gave that sum's delta function a Gaussian's standard deviation of 1.6 meV, which is four spacings of the lower half of the modes. The modes have Bose–Einstein statistics, and the structure is frozen at every temperature. Anharmonicity, the long free paths of sound waves, any electrons' heat and a film's interfaces are left out.", "known_error": "It usually reads low, and it failed its check on films. For about 55 bulk oxide glasses at room temperature, it gave a median 0.8 of the measured value, and 0.65 to 1.1 for eight in ten. About a quarter of those were measured as diffusivities, which we multiplied by our own heat capacities. For 19 oxide and nitride films the median was 0.8 too, but that range was 0.5 to 1.6, and it predicted the changes between one laboratory's films no better than assuming none. In–Zn and In–Ga–Zn oxides read 0.45 to 0.75, and no oxide of Hf or Zr could be checked. Other temperatures are nearly unchecked, and the cold values can be much lower still, as Si₃N₄'s was at 100 K.", "cautions": ["Some of these results are doubtful; see the notes after them."], "at_300_k_w_per_m_k": 1.61, "along_x_y_and_z_at_300_k_w_per_m_k": [1.73, 1.55, 1.55], "by_temperature_w_per_m_k": {"100 K": 0.585, "150 K": 0.957, "200 K": 1.24, "250 K": 1.46, "300 K": 1.61, "400 K": 1.81, "500 K": 1.92, "600 K": 1.99}, "notes_on_the_results": {"cautions": ["In this cell, halving or doubling the Gaussian changes the value at 100 K by 17%."]}}, "dielectric_response": {"method": "Perturbation theory in r²SCAN+rVV10 by our DFT code, on a shifted 2×2×2 mesh, with the ions' part from the harmonic modes at Γ. One soft mode can dominate that part in a cell.", "known_error": "These weren't themselves checked against measurements. In 356 oxide cells both constants were a median 2% above those of a method in VASP, whose static constant erred by about 25% against measured oxides. That one was 1.6 to 1.8 times too high for five of nine films with much La or Zr, and only 0.4 to 0.6 of the four highest measured constants, those of Nb₂O₅, SrTa₂O₆, LaLuO₃ and a bismuth borate.", "electronic_dielectric_constant": 3.56, "static_dielectric_constant": 9.32, "mean_born_charges_e": {"Al": 2.68, "N": -2.34, "O": -2.07}}, "run_times": ["r²SCAN+rVV10 relaxation, perturbation theory with a field and Allen–Feldman sums in our DFT code (102 atoms): 313 s on 16 vCPUs (AMD EPYC)."]}